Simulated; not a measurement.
{"formula": "Y3Mg3Cu2Ag", "space_group": "P-62m", "property": "orbital make-up of the electronic states", "method": {"name": "r²SCAN, with Löwdin's projections of the states", "program": "our DFT code", "known_error": "In our tests on 61 crystals, our DFT code and VASP agreed within 0.05 eV on a centre and 1 point on a share nine times in ten, but another choice of orbitals often changes a share by 10 to 60% of itself, and typically moves a centre by 0.1 eV, or by 0.3 for an early metal's d and 0.7 for a metal's p."}, "notes": ["Our DFT code projects the states on free atoms' orbitals, made orthogonal by Löwdin's method, and our own script averages over energy, so counts and shares are approximate.", "A shell's centre is the mean energy of the middle 80% of its filled states, over all its element's atoms, and its marks are the means around their 10% and 90% points. Its count includes its share of the bonds, so a formally empty shell has one too.", "Energies are from the Fermi level, and states are counted down to −12 eV, or −17 for Y 4d. A shell may have gaps between its marks, so its centre is a mean and needn't be a level. Weight in a distant band can pull a mark far out, and the centre too.", "Densities of states are of both spins, and are converged to about 5%, except beside narrow peaks and in dips. Those at the Fermi level are averaged over about 0.1 eV, so beside a steep edge they take in its tail.", "The rest of the states lies in shells that aren't named, such as most elements' outer s, or in no orbital, as between the atoms. Most metals' empty p shells aren't projected on, so their neighbours' counts and shares take in part of that weight.", "The d shell of Y is wide enough to take in part of the neighbours' states, so its weight in the filled states and at the Fermi level can be too high."], "structure": {"cell": {"a": 7.503, "c": 4.074}, "sites": [["Y", "3f", 0.4183, 0, 0], ["Mg", "3g", 0.7512, 0, 0.5], ["Cu", "2d", "1/3", "2/3", 0.5], ["Ag", "1a", 0, 0, 0]], "relaxed_in": "r²SCAN", "starting_structure": "a calculated one from the Open Quantum Materials Database"}, "values": {"filled_shells": {"Y 4d": {"electrons_per_atom": 2.3, "centre_eV": -1.57, "lower_mark_eV": -3.9, "upper_mark_eV": -0.2}, "Cu 3d": {"electrons_per_atom": 9.7, "centre_eV": -3.12, "lower_mark_eV": -3.3, "upper_mark_eV": -2.8}, "Ag 4d": {"electrons_per_atom": 9.8, "centre_eV": -5.52, "lower_mark_eV": -5.8, "upper_mark_eV": -5.2}}, "states_at_the_fermi_level_per_eV_per_atom": 0.81, "mean_states_per_eV_per_atom_in_ranges_from_the_fermi_level": {"−1.5 to 0 eV": 0.54, "−0.3 to 0 eV": 0.92, "0 to 0.3 eV": 0.85, "0 to 1.5 eV": 0.63}, "shares_at_the_fermi_level_percent": {"Y 4d": 58, "Cu 3d": 3, "Ag 4d": 1, "the rest": 39}, "states_at_the_fermi_level_per_eV_per_atom_of_its_element": {"Y 4d": 1.41, "Cu 3d": 0.097, "Ag 4d": 0.038}}, "ground_state": {"method": "r²SCAN", "program": "our DFT code", "energy_above_hull_meV_per_atom": 9, "magnetic_order": "none"}, "notes_on_the_results": {"notes": ["Within 1.5 eV of the Fermi level the density of states, per eV and atom and averaged over about 0.1 eV, is highest (1.22) at the upper end of that range. Within 1.5 eV of the Fermi level it is lowest (0.22) at −1.30 eV."]}, "run_times": {"this_property": ["Our DFT code, r²SCAN single point with density of states (9 atoms, 324 k-points, 1,600-point k-mesh for the density of states): 19 s on 16 vCPUs (AMD EPYC)."]}}